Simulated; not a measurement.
{"formula": "ZrTiAs", "space_group": "Pnma", "property": "altermagnetism and spin splitting", "method": {"name": "r²SCAN", "program": "dft", "known_error": "Its classing of a given order agreed with a second analysis for all 137 antiferromagnets in our tests, so it is as sure as the calculated order and structure."}, "notes": ["In the calculated order, spins are opposed in half of the Ti–Ti pairs at 2.76 Å and in all at 3.67 Å. The real crystal's pattern can be another.", "The remaining notes are on the crystal's structure and ground state.", "r²SCAN can give a metal moments that are too large, or that the real one lacks, and can choose the wrong order."], "caution": "The crystal's structure or ground state is in some doubt; see the notes after the results.", "values": {"is_altermagnet": false, "largest_spin_moment_within_a_sphere_μB": 0.51}, "structure": {"cell": {"a": 6.906, "b": 3.666, "c": 8.403}, "sites": [["Zr", "4c", 0.0447, 0.25, 0.1675], ["Ti", "4c", 0.1318, 0.25, 0.5584], ["As", "4c", 0.2561, 0.25, 0.8603]], "relaxed_in": "r²SCAN", "starting_structure": "a calculated one from the Open Quantum Materials Database"}, "ground_state": {"method": "r²SCAN", "program": "dft", "energy_above_hull_meV_per_atom": 0, "magnetic_order": "antiferromagnetic", "kind_of_order_is_decided_in_this_method": false}, "notes_on_the_results": {"notes": ["It isn't an altermagnet, since a translation takes one spin's atoms to the other's, which makes the two spins' bands the same at every k-point. None of the orders that were searched is one.", "The remaining notes are on the crystal's structure and ground state.", "The magnetic order is undecided, since the lowest states are too close to rank with confidence.", "In its magnetic order, a distortion shifts atoms by up to 0.01 Å, which is averaged out in the structure that is given."]}}